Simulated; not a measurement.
{"material": "amorphous Ge₅S₄₈Te₄₇", "nominal_atomic_percent": {"Ge": 5.0, "S": 48.0, "Te": 47.0}, "how_its_cells_were_made": "A learned potential (a NEP) cooled 6 melts of about 100 atoms (starting temperature 1200 K) at 0.7 K/ps, under 0.3 GPa, and another, PET-MAD, annealed them. VASP, in r²SCAN+rVV10 without spin, then relaxed each glass's atoms and volume at 0 K. The melts were cooled under a load, which was chosen to bring six trial glasses near their measured densities. So fast a quench leaves more disorder than a real glass has, and the composition may really crystallise or unmix.", "cell": "Number 1 of 6. One cell's values scatter about the glass's.", "atoms_in_the_cell": {"Ge": 5, "S": 48, "Te": 47}, "structure": {"method": "A learned potential's quench, last relaxed in r²SCAN+rVV10 by our DFT code.", "cubic_cell_side_angstrom": 14.571, "positions_angstrom": {"Ge": [[9.33, 0.35, 11.61], [5.45, 10.94, 12.38], [7.2, 10.27, 7.09], [4.7, 9.45, 0.25], [6.62, 7.4, 7.42]], "S": [[2.84, 3.06, 4.76], [14.52, 0.7, 11.75], [2.86, 10.74, 2.45], [7.22, 11.39, 11.16], [8.75, 11.84, 7.2], [11.32, 14.03, 11.29], [3.24, 1.88, 8.3], [10.87, 11.74, 0.6], [7.82, 5.7, 8.24], [1.47, 6.72, 5.23], [7.49, 8.53, 5.7], [8.26, 13.94, 13.35], [9.94, 9.88, 3.68], [11.3, 10.69, 9.69], [13.18, 6.24, 9.79], [2.48, 0.38, 9.5], [2.82, 5.92, 13.07], [3.67, 8.23, 9.43], [2.51, 9.61, 0.74], [12.72, 5.65, 3.85], [6.91, 0.08, 5.77], [6.21, 3.26, 6.58], [5.34, 11.46, 6.61], [1.24, 13.92, 12.58], [2.32, 10.56, 11.5], [2.11, 13.36, 8.3], [4.06, 0.88, 13.35], [4.45, 5.79, 11.86], [7.92, 5.5, 11.53], [8.01, 5.35, 13.56], [5.03, 8.78, 12.72], [1.57, 7.44, 12.36], [8.36, 0.02, 9.61], [5.47, 11.55, 14.55], [6.74, 9.05, 8.92], [9.06, 5.52, 5.38], [3.87, 11.84, 11.04], [7.46, 5.12, 2.29], [14.42, 12.78, 4.12], [2.99, 9.86, 8.32], [4.64, 6.44, 6.92], [9.25, 2.43, 12.34], [5.76, 8.29, 1.81], [12.34, 2.61, 9.77], [3.02, 3.09, 1.32], [0.17, 13.09, 2.12], [3.92, 9.95, 6.52], [6.68, 13.89, 2.22]], "Te": [[8.0, 2.31, 5.42], [10.09, 8.49, 12.32], [2.17, 2.48, 13.69], [1.55, 4.88, 3.7], [13.21, 11.23, 13.53], [9.93, 4.21, 10.58], [8.85, 2.66, 1.18], [11.88, 11.4, 3.97], [13.79, 4.14, 10.73], [12.52, 0.47, 13.22], [6.3, 2.78, 10.72], [1.32, 1.19, 4.77], [7.91, 13.12, 4.26], [12.25, 0.86, 2.96], [14.47, 6.36, 7.14], [12.24, 4.63, 13.15], [13.98, 9.59, 3.25], [9.9, 6.77, 8.84], [14.26, 13.35, 7.65], [14.34, 4.37, 0.31], [1.45, 7.17, 9.9], [2.58, 13.04, 1.84], [4.82, 4.69, 0.99], [10.29, 2.32, 7.17], [9.36, 6.25, 3.07], [14.25, 10.58, 7.23], [11.28, 6.15, 6.31], [14.21, 2.07, 6.88], [11.19, 11.07, 7.1], [12.78, 8.51, 13.13], [8.99, 10.59, 1.5], [8.64, 7.68, 14.49], [11.36, 0.29, 5.74], [13.41, 9.52, 9.75], [6.39, 1.67, 2.32], [6.01, 0.09, 10.07], [10.15, 0.18, 1.15], [8.99, 11.61, 12.91], [3.78, 3.92, 10.28], [6.01, 2.21, 13.62], [0.29, 11.92, 11.29], [1.44, 3.85, 7.93], [12.88, 7.46, 2.08], [11.18, 4.01, 2.72], [14.47, 1.61, 1.05], [3.88, 6.81, 2.75], [5.4, 5.24, 4.97]]}}, "density": {"method": "The volume that VASP's r²SCAN+rVV10 gave after the learned potential's quench.", "known_error": "It was about 4% under the measured density in 32 chalcogenide glasses and films.", "g_per_cm3": 4.24}, "thermal_conductivity": {"method": "Calculated by the harmonic theory of Allen and Feldman, in r²SCAN+rVV10 without spin, by our plane-wave PAW DFT code. That relaxed the cell's atoms again at its volume, to 0.003 eV/Å, and found its force constants by perturbation theory, at 300 eV and Γ. They were interpolated to 4×4×4 wavevectors. The long-ranged forces of the Born charges are left out in this cell, where the filled and empty levels at that k-point, which may be a defect's, lie within 0.5 eV, and the levels there are smeared by 0.05 eV. A mode's diffusivity sums its couplings to the others by the heat flux, and we gave that sum's delta function a Gaussian's standard deviation of 0.39 meV, which is four spacings of the lower half of the modes. The modes have Bose–Einstein statistics, and the structure is frozen at every temperature. Anharmonicity, the long free paths of sound waves, any electrons' heat and a film's interfaces are left out.", "known_error": "It usually reads low, and it failed its check on changes. For about 35 chalcogenide glasses and films at room temperature, it gave a median of about 0.75 of the measured value, and 0.6 to 1.15 for eight in ten. Most bulk selenides read about 0.7, as did Ge₂Sb₂Te₅, the best-measured film, while one laboratory's films and two Te-rich glasses mostly read high. It followed the changes among bulk Ge–Ga–Se glasses, but among like tellurides it did worse than assuming none. Other temperatures are unchecked, and many such glasses soften or crystallise below 600 K.", "at_300_k_w_per_m_k": 0.141, "along_x_y_and_z_at_300_k_w_per_m_k": [0.155, 0.131, 0.136], "by_temperature_w_per_m_k": {"100 K": 0.129, "150 K": 0.136, "200 K": 0.138, "250 K": 0.14, "300 K": 0.141, "400 K": 0.141, "500 K": 0.142, "600 K": 0.142}}, "run_times": ["r²SCAN+rVV10 relaxation, perturbation theory and Allen–Feldman sums in our DFT code (100 atoms): 759 s on 16 vCPUs (AMD EPYC)."]}